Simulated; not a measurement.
{"formula": "Al", "space_group": "Pm-3n", "property": "relaxed structure and formation energy", "method": {"name": "r²SCAN", "program": "dft", "known_error": "On elements in our tests, it missed measured volumes by 1.5% on average. Its competing phases and elements may have used any of our builds. Put on one zero, their energies agreed within 0.13 meV per atom in nine of ten, but about one magnetic run in fifty ended in another state."}, "notes": ["A learned potential took the relaxation's first steps, and DFT finished it. No distortion of lower symmetry was looked for, except any that an order of spins or orbitals brings, so the crystal may be unstable against one.", "The hull is built from a list of measured and predicted phases of these elements, in the same method. Most of those were relaxed by a learned potential and then loosely by DFT, which in a few left the potential's cell as it was.", "The states at the Fermi level are averaged over about 0.1 eV.", "A label such as Al1 counts that element's sites, in the structure's order.", "The formation energy is relative to fcc Al."], "structure": {"cell": {"a": 5.073}, "sites": [["Al", "2a", 0, 0, 0], ["Al", "6c", 0.25, 0, 0.5]], "relaxed_in": "r²SCAN", "before_relaxation": {"source": "a calculated one from the Open Quantum Materials Database", "space_group": "Pm-3n", "cell": {"a": 5.137}, "sites": [["Al", "2a", 0, 0, 0], ["Al", "6c", 0.25, 0, 0.5]]}}, "values": {"formation_energy_eV_per_atom": 0.093, "energy_above_hull_meV_per_atom": 93, "cohesive_energy_eV_per_atom": 3.5, "band_gap_eV": 0.0, "states_at_fermi_level_per_eV_per_atom": 0.41, "unenhanced_sommerfeld_coefficient_mJ_per_K2_per_mol_of_atoms": 0.96, "density_g_per_cm3": 2.75, "volume_Å3_per_atom": 16.32, "magnetic_order": "none", "dimensions_of_bonding": 3, "is_polar": false, "nearest_neighbours_Å": {"Al–Al": 2.54}, "neighbours": {"Al1": "12 Al at 2.84 Å [icosahedron]", "Al2": "14 Al (2 at 2.54, 4 at 2.84 and 8 at 3.11 Å)"}}, "measured": ["Measured on Al (phase not stated): Sommerfeld coefficient 1.35 mJ/(K²·mol of atoms) (printed for a 27 g block, i.e. one mole).", "Measured on Al (fcc, Fm-3m): Sommerfeld coefficient 1.36 mJ/(K²·mol of atoms).", "Measured on Al (phase not stated): band gap 0 eV (a metal, no gap).", "Measured on Al (fcc, Fm-3m): cohesive energy 3.39 eV per atom.", "Measured on Al (phase not stated): cohesive energy 330.9 kJ/mol (sublimation enthalpy to atoms).", "Measured on Al (Fm-3m): cohesive energy 326.4 kJ/mol (enthalpy of atomisation).", "Measured on Al (fcc, Fm-3m): density 2.7 g/cm³.", "Measured on Al (Fm-3m): density 2698 kg/m³ (293 K).", "Measured on Al (Fm-3m): volume 16.41 Å³/atom (diffraction).", "Measured on Al (Fm-3m): volume 16.60 Å³/atom (diffraction)."], "notes_on_the_results": {"notes": ["Another structure of this formula, a measured one (COD 9012002) in space group Fm-3m, lies 92 meV per atom below the crystal. That structure has a formation energy of 0.001 eV per atom and 15.9 Å³ per atom, and is listed with 1 atom in its primitive cell. On its own mesh of k-points, that structure's gap is zero in r²SCAN.", "No moments survive from a start with parallel spins."]}, "run_times": {"relaxation_and_ground_state": ["The learned potential PET-MAD, first guess at the structure, which DFT may not use (8 atoms): 11 s on 4 vCPUs (AMD EPYC).", "r²SCAN single point, 2 runs (8 atoms): 9 s (5×5×5 k-mesh, spin-polarised) and 10 s (686 k-points) on 4 vCPUs (Intel Xeon).", "r²SCAN relaxation (8 atoms, 500 k-points, 4 steps): 11 s on 4 vCPUs (Intel Xeon).", "r²SCAN single point with band energies, 2 runs (8 atoms, 500 k-points, bands at 78 k-points): 11 to 17 s each on 4 vCPUs (Intel Xeon).", "Together these used 4.6 vCPU-minutes."]}}